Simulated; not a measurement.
{"formula": "C24H26Cd2N4O10", "space_group": "P-1", "property": "relaxed structure and formation energy", "method": {"name": "r²SCAN+rVV10", "program": "dft", "known_error": "On molecular and organic crystals with hydrogen in our tests, none with a Hubbard U, it put 14 formation energies 0.1 eV per atom below their measured enthalpies, and made volumes 5% too small, on average. Its competing phases and elements may have used one too. Put on one zero, their energies agreed within 0.13 meV per atom in nine of ten, but about one magnetic run in fifty ended in another state."}, "notes": ["The hull is built from a list of measured and predicted phases of these elements, in the same method. Most of those were relaxed by a learned potential and then loosely by DFT, which in a few left the potential's cell as it was.", "The formation energy leaves out zero-point energy, which matters with so much hydrogen, and in our tests those of compounds rich in N–H bonds lay 0.06 to 0.19 eV per atom below their measured enthalpies.", "An organic compound can lie far above the hull and still keep, since its bonds change only over high barriers.", "The groups are judged by their atoms' distances, and leave out bonds to metals.", "A label such as N1 counts that element's sites, in the structure's order.", "The formation energy is relative to N₂ molecules, H₂ molecules, hcp Cd, graphite and O₂ molecules.", "Our list of phases has no other structure of this formula, so none was compared.", "The gap in r²SCAN+rVV10 is typically 20 to 30% too narrow, by our tests."], "values": {"formation_energy_eV_per_atom": -0.438, "energy_above_hull_meV_per_atom": 116, "cohesive_energy_eV_per_atom": 4.92, "band_gap_eV": 3.8, "gap_is_direct": false, "least_direct_gap_eV": 3.82, "density_g_per_cm3": 2.03, "volume_Å3_per_atom": 9.37, "magnetic_order": "none", "covalent_groups_of_non_metals_per_formula_unit": {"C9H7N2O2": 2, "C6H8O4": 1, "H2O": 2}, "dimensions_of_bonding": 2, "is_polar": false, "nearest_neighbours_Å": {"H–O": 0.97, "N–H": 1.03, "H–C": 1.08, "C–O": 1.25, "N–C": 1.33, "C–C": 1.38, "Cd–O": 2.22}, "neighbours": {"N1": "1 H at 1.03 Å and 2 C at 1.35 and 1.37 Å (C–N–C 108°)", "N2": "2 C at 1.33 and 1.39 Å (106° apart) and 1 Cd at 2.23 Å", "H1, H2, H3, H4, H5, H7, H8, H9, H10 and H13": "1 C at 1.08 to 1.10 Å", "H6": "1 N at 1.03 Å, facing 1 O at 1.71 Å (N–H···O 169°)", "H11 and H12": "1 O at 0.97 to 0.98 Å, facing 1 O at 1.82 to 1.94 Å (O–H···O 168 to 172°)", "Cd": "4 O at 2.22 to 2.29 Å, 1 N at 2.23 Å and 1 Cd at 3.17 Å [CdO₄N square pyramid]", "C1": "3 H at 1.09 Å and 1 C at 1.48 Å", "C2 and C6": "1 N at 1.37 to 1.39 Å and 2 C at 1.39 to 1.41 Å", "C3, C5 and C8": "1 H at 1.08 Å and 2 C at 1.38 to 1.41 Å (C–C–C 117 to 122°)", "C4": "2 N at 1.33 and 1.35 Å and 1 C at 1.48 Å", "C7": "3 C (1 at 1.40, 1 at 1.41 and 1 at 1.49 Å)", "C9 and C11": "2 O at 1.25 to 1.28 Å (124 to 125° apart) and 1 C at 1.49 to 1.51 Å", "C10 and C12": "2 H at 1.09 to 1.10 Å (107 to 108° apart) and 2 C at 1.51 to 1.53 Å (C–C–C 111 to 113°)", "O1, O3, O4 and O5": "1 C at 1.25 to 1.28 Å and 1 Cd at 2.22 to 2.29 Å (C–O–Cd 116 to 143°)", "O2": "2 H at 0.97 and 0.98 Å (107° apart)"}, "lowest_mixture_of_other_formulas": [{"formula": "C", "share_of_atoms": 0.356}, {"formula": "NH3·H2O", "space_group": "Pbca", "share_of_atoms": 0.318, "formation_energy_eV_per_atom": -0.675}, {"formula": "Cd(OH)2", "space_group": "Cm", "share_of_atoms": 0.151, "formation_energy_eV_per_atom": -1.19, "structure_is_from": "the Materials Project"}, {"formula": "(NH4)2CO3·H2O", "space_group": "Pnma", "share_of_atoms": 0.129, "formation_energy_eV_per_atom": -0.855, "structure_is_from": "OQMD"}, {"formula": "H2O", "space_group": "R-3", "share_of_atoms": 0.045, "formation_energy_eV_per_atom": -1.067, "structure_is_from": "the Materials Project"}], "energy_above_that_mixture_meV_per_atom": 116}, "structure": {"cell": {"a": 7.979, "b": 9.262, "c": 9.479, "alpha": 62.88, "beta": 92.73, "gamma": 85.02}, "sites": [["N", "2i", 0.0522, 0.285, 0.2156], ["N", "2i", 0.1795, 0.6862, 0.6749], ["H", "2i", 0.0466, 0.6043, 0.1006], ["H", "2i", 0.0161, 0.2471, 0.6651], ["H", "2i", 0.0755, 0.5474, 0.3061], ["H", "2i", 0.1276, 0.3699, 0.7981], ["H", "2i", 0.1611, 0.9771, 0.221], ["H", "2i", 0.1612, 0.3162, 0.1595], ["H", "2i", 0.1883, 0.881, 0.0152], ["H", "2i", 0.3734, 0.9571, 0.5438], ["H", "2i", 0.3451, 0.1137, 0.8924], ["H", "2i", 0.3761, 0.0361, 0.1007], ["H", "2i", 0.3944, 0.3936, 0.9809], ["H", "2i", 0.3923, 0.4544, 0.1104], ["H", "2i", 0.3563, 0.8291, 0.9248], ["Cd", "2i", 0.3761, 0.5852, 0.5731], ["C", "2i", 0.0128, 0.4478, 0.7883], ["C", "2i", 0.0126, 0.8612, 0.7303], ["C", "2i", 0.0437, 0.9943, 0.2669], ["C", "2i", 0.0503, 0.6144, 0.7492], ["C", "2i", 0.0552, 0.1312, 0.6681], ["C", "2i", 0.1603, 0.8426, 0.6617], ["C", "2i", 0.2051, 0.1144, 0.6016], ["C", "2i", 0.2587, 0.9698, 0.596], ["C", "2i", 0.3085, 0.2538, 0.5394], ["C", "2i", 0.3257, 0.8572, 0.0213], ["C", "2i", 0.387, 0.7126, 0.1804], ["C", "2i", 0.4046, 0.0095, 1.0024], ["O", "2i", 0.2667, 0.3716, 0.5691], ["O", "2i", 0.327, 0.404, 0.0599], ["O", "2i", 0.3368, 0.716, 0.302], ["O", "2i", 0.4309, 0.2451, 0.4628], ["O", "2i", 0.4888, 0.5967, 0.1829]], "relaxed_in": "r²SCAN+rVV10", "before_relaxation": {"source": "a measured one from the Crystallography Open Database", "space_group": "P-1", "cell": {"a": 8.356, "b": 9.336, "c": 9.344, "alpha": 62.6, "beta": 89.86, "gamma": 85.56}, "sites": [["N", "2i", 0.0473, 0.2829, 0.2193], ["N", "2i", 0.1825, 0.6885, 0.6711], ["H", "2i", 0.0001, 0.6122, 0.099], ["H", "2i", 0.0314, 0.2304, 0.6652], ["H", "2i", 0.0874, 0.543, 0.2731], ["H", "2i", 0.1, 0.3977, 0.7509], ["H", "2i", 0.1339, 0.9821, 0.2262], ["H", "2i", 0.1389, 0.3072, 0.1706], ["H", "2i", 0.2277, 0.8573, 0.0067], ["H", "2i", 0.3602, 0.9613, 0.5458], ["H", "2i", 0.3659, 0.096, 0.8974], ["H", "2i", 0.3725, 0.0264, 0.0894], ["H", "2i", 0.3784, 0.3869, 0.9963], ["H", "2i", 0.3811, 0.4188, 0.1347], ["H", "2i", 0.3902, 0.8176, 0.9353], ["Cd", "2i", 0.3736, 0.5855, 0.5732], ["C", "2i", 0.0128, 0.4507, 0.7847], ["C", "2i", 0.0183, 0.8629, 0.7264], ["C", "2i", 0.0343, 0.9937, 0.2707], ["C", "2i", 0.0526, 0.6185, 0.7465], ["C", "2i", 0.0641, 0.1307, 0.665], ["C", "2i", 0.1636, 0.8455, 0.6586], ["C", "2i", 0.2117, 0.1148, 0.5988], ["C", "2i", 0.2621, 0.9719, 0.593], ["C", "2i", 0.317, 0.2529, 0.5379], ["C", "2i", 0.3463, 0.8439, 0.0197], ["C", "2i", 0.3965, 0.7072, 0.1849], ["C", "2i", 0.41, 0.0049, 0.9999], ["O", "2i", 0.2757, 0.3699, 0.5658], ["O", "2i", 0.3297, 0.3903, 0.075], ["O", "2i", 0.3365, 0.7127, 0.3041], ["O", "2i", 0.4395, 0.2446, 0.4638], ["O", "2i", 0.4998, 0.5966, 0.1912]]}}, "measured": ["Measured at 173 K: a = 8.356 Å, b = 9.336 Å, c = 9.344 Å, α = 62.60°, β = 89.86° and γ = 85.56° (Wu et al., RSC Adv., 2014; COD 7235702). The relaxed volume is 4.1% smaller. In the measured cell, the relaxed fractional coordinates put every atom but H within 0.21 Å of its measured place, and every H within 0.45 Å. A measured place of H is often rough, above all where it was found with X-rays, which hardly see H and put it too near the atom that it is bonded to."], "notes_on_the_results": {"notes": ["DFT reaches this structure both by itself and after a learned potential has taken the relaxation's first steps. No distortion of lower symmetry was looked for, except any that an order of spins or orbitals brings, so the crystal may be unstable against one.", "The strongest bonds, judged by their lengths, form layers and separate H₂O groups, and the shortest contact between those is H–O at 1.71 Å. Between atoms other than H it is N–O at 2.73 Å.", "No moments survive from a start with parallel spins.", "The band gap is indirect, from the zone-boundary point k = (0.5, 0.5, 0.5) to a point near k = (−0.17, 0.5, 0.12). The least direct gap lies at a point near k = (−0.29, 0.44, 0.46). Here k is in the reciprocal axes of the conventional cell."]}, "run_times": {"relaxation_and_ground_state": ["The learned potential PET-MAD, first guess at the structure, which DFT may not use (66 atoms): 25 s on 4 vCPUs (Intel Xeon).", "r²SCAN+rVV10 single point, 2 runs (66 atoms, 3×3×3 k-mesh, spin-polarised): 26 s each on 16 vCPUs (AMD EPYC).", "r²SCAN+rVV10 relaxation, 5 runs (66 atoms): from 10 s (12 k-points, 2 steps) to 71 s (3×3×3 k-mesh, 15 steps) on 16 vCPUs (AMD EPYC), summing to 2.8 min.", "r²SCAN+rVV10 single point with band energies, 2 runs (66 atoms, 18 k-points): 26 s (bands at 53 k-points) and 33 s (bands at 108 k-points) on 16 vCPUs (AMD EPYC).", "Together these used 76 vCPU-minutes."]}}